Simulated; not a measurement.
{"formula": "Rh2Ge3Se3", "space_group": "R-3", "property": "point defect", "of": {"defect": "S on Se's site", "site": ["Se", "18f", 0.0242, 0.1866, 0.3338]}, "method": {"name": "r²SCAN supercell at one k-point, searched from several starting structures in PBEsol, corrected for its size, and set against HSE06's band edges", "program": "VASP 6.6.1, with our DFT code for the band edges and the permittivity, and pydefect 0.10.1 for the correction"}, "notes": ["An electron that might trap itself beside it wasn't sought. Only the nearest neighbours are listed, so longer bonds may be left out."], "values": {"host_band_gap_eV": 0.97, "stable_charges": [0], "transition_levels": [], "formation_energy_with_fermi_level_at_valence_band_top_eV": {"0": 0.12}, "formation_energy_with_fermi_level_in_mid_gap_eV": 0.12, "growth_for_these_energies": {"favours_the_defect": "most", "chemical_potentials_from_elements_at_0_K_eV": {"S": -0.39, "Se": -0.22}, "in_equilibrium_with": ["solid Rh₂Ge₃S₃ from the Materials Project"]}}, "structure": {"cell": {"a": 12.125, "c": 14.93}, "sites": [["Rh", "6c", 0, 0, 0.2469], ["Rh", "18f", 0.0011, 0.4973, 0.2491], ["Ge", "18f", 0.0106, 0.174, 0.8391], ["Ge", "18f", 0.0587, 0.6036, 0.106], ["Se", "18f", 0.0242, 0.1866, 0.3338], ["Se", "18f", 0.0509, 0.597, 0.5966]], "relaxed_in": "r²SCAN", "starting_structure": "a calculated one from the Materials Project"}, "ground_state": {"method": "r²SCAN", "program": "our DFT code", "energy_above_hull_meV_per_atom": 0, "magnetic_order": "none"}, "notes_on_the_results": {"notes": ["Charges from +2 to −2 were calculated, in a supercell of 64 atoms whose images lie 12.1 Å apart. There, at one mean-value k-point, away from Γ, VASP relaxed 16 defect structures with PBEsol, and then, with r²SCAN, the best at each charge that the defect held. A relaxation stops, often at its first step in the second functional, once it is predicted to gain under 4 meV more in the first or 8 meV in the second, and that gain is counted. One that runs out of steps may have up to 50 meV left. The size correction (after Kumagai and Oba) uses a static permittivity of 22. Of two sites it is on the one that is lowest at a charge of 0, by 0.00 eV in PBEsol. Its other charges were started only there, and on another site its levels may differ.", "Aligned by the mean electrostatic potential, HSE06's valence-band top lies 0.12 eV below r²SCAN's, and its conduction-band bottom 0.21 eV above r²SCAN's, whose gap is 0.65 eV with the supercell's settings. Unless it is said below, a deep level stays put while those edges move, so its depth changes by that edge's shift.", "The defect is neutral at every Fermi level, with no level in the gap.", "At a charge of 0, it has 2 Rh at 2.43 to 2.50 Å and 2 Ge at 2.44 to 2.64 Å, where Se had 2 Rh at 2.50 to 2.55 Å and 2 Ge at 2.52 to 2.68 Å.", "The remaining notes are on the crystal's structure and ground state.", "At its size, the gap in r²SCAN is typically 20 to 40% too narrow, by our tests, and can be under half the real one."], "on_the_method": {"known_error": "This sort of defect wasn't checked systematically, but donors' levels deeper than 0.1 eV were 0.4 eV from measured ones on average, and anion vacancies' 0.6 eV; formation energies were 0.5 eV off for Schottky and Frenkel pairs, nearly all in halides, and a like calculation of neutral oxygen vacancies was 0.8 eV off."}}, "run_times": {"this_property": ["Our DFT code, r²SCAN single point (32 atoms, 3×3×3 k-mesh): 26 s on 4 vCPUs (AMD EPYC).", "Our DFT code, HSE06 single point with band energies (32 atoms, 32 k-points, bands at 1 k-point): 5.1 min on 32 vCPUs (AMD EPYC).", "Our DFT code, HSE06 single point (32 atoms, 32 k-points): 3.8 min on 32 vCPUs (AMD EPYC).", "Our DFT code, r²SCAN single point with band energies (32 atoms, 32 k-points, bands at 4 k-points): 14 s on 16 vCPUs (AMD EPYC).", "Our DFT code, r²SCAN DFPT Γ-point phonons, permittivity and Born charges with their ground state (32 atoms, 54 k-points, further k-points of its own for the field's response): 10 min on 16 vCPUs (AMD EPYC).", "pydefect, finite-size charge corrections, 12 runs: 2 to 4 s each on 4 vCPUs (AMD EPYC), summing to 31 s.", "Its runs, timed or not, include those on the perfect crystal, and any on an element, but not those behind its hull of competing phases."]}}